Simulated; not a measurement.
{"formula": "MgZn2S3", "space_group": "Imm2", "property": "point defect", "of": {"defect": "Mg on Zn's site"}, "method": {"name": "HSE06 supercell at one k-point, with the atoms held where r²SCAN left them after a search in PBEsol, and corrected for its size", "program": "VASP 6.6.1, with our DFT code for the band gap and the permittivities, and pydefect 0.10.1 for the correction", "known_error": "This sort of defect wasn't checked systematically, but donors' levels deeper than 0.1 eV were 0.3 eV from measured ones on average, and anion vacancies' 0.5 eV."}, "notes": ["Charges from +2 to −2 were calculated, in a supercell of 48 atoms whose images lie 9.5 Å apart. There, at one mean-value k-point, away from Γ, VASP relaxed 19 defect structures with PBEsol, and then, with r²SCAN, the best at each charge that the defect held. A relaxation stops, often at its first step in the second functional, once it is predicted to gain under 4 meV more in the first or 8 meV in the second, and that gain is counted. One that runs out of steps may have up to 50 meV left. The size correction (after Kumagai and Oba) uses a static permittivity of 7.7 to 7.9 by axis.", "VASP then ran HSE06 on one of the defect's structures and on the perfect cell, with the atoms held. Those are the states that were stable in r²SCAN or might become so, and the hybrid hasn't tested any other charge. The valence-band top is the perfect cell's highest level, moved by r²SCAN's step from its k-point to the true top, and the gap of 3.7 eV is HSE06's by our DFT code.", "An electron that might trap itself beside it wasn't sought. Only the nearest neighbours are listed, so longer bonds may be left out.", "The remaining notes are on the crystal's structure and ground state.", "The gap in r²SCAN is typically 20 to 30% too narrow, by our tests."], "caution": "Some of these results are doubtful; see the notes after them.", "values": {"host_band_gap_eV": 3.69, "stable_charges": [0], "transition_levels": []}, "structure": {"cell": {"a": 3.869, "b": 11.63, "c": 5.489}, "sites": [["Mg", "2a", 0, 0, 0], ["Zn", "4d", 0, 0.3315, 0.001], ["S", "2b", 0, 0.5, 0.2335], ["S", "4d", 0, 0.1716, 0.2585]], "relaxed_in": "r²SCAN", "starting_structure": "a calculated one from the Alexandria database"}, "ground_state": {"method": "r²SCAN", "program": "our DFT code", "energy_above_hull_meV_per_atom": 21, "magnetic_order": "none"}, "notes_on_the_results": {"notes": ["The defect is neutral at every Fermi level, with no level found in the gap. No positive state was found to be stable in the gap. No negative state was found to be stable in the gap.", "Counting from the valence-band top, the study from r²SCAN's energies, in the same gap, has no level in the gap.", "At a charge of 0, it has 4 S at 2.44 Å, where Zn had 4 S at 2.34 Å.", "HSE06 often makes so wide a gap too narrow, by a few tenths of an eV or, in the widest, by over 2 eV, so levels may lie further from one edge or both than is given, and one just inside the true gap may be missed.", "Another form of this crystal is 4 meV per atom lower, so this one may be unstable to a distortion that this supercell can't hold."]}, "run_times": {"this_property": ["Our DFT code, r²SCAN single point (6 atoms, 72 k-points): 8 s on 4 vCPUs (AMD EPYC).", "Our DFT code, HSE06 single point (6 atoms, 48 k-points): 18 s on 16 vCPUs (AMD EPYC).", "Our DFT code, r²SCAN single point with band energies (6 atoms, 144 k-points, bands at 4 k-points): 8 s on 4 vCPUs (AMD EPYC).", "Our DFT code, r²SCAN DFPT Γ-point phonons, permittivity and Born charges with their ground state (6 atoms, 72 k-points, further k-points of its own for the field's response): 30 s on 4 vCPUs (AMD EPYC).", "pydefect, finite-size charge corrections, 19 runs: 2 s each on 4 vCPUs, summing to 38 s.", "Its runs, timed or not, include those on the perfect crystal, and the semilocal search for the defect's structures."]}}